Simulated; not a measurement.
{"formula": "La2PtZn5", "space_group": "Cmcm", "property": "orbital make-up of the electronic states", "method": {"name": "r²SCAN, with Löwdin's projections of the states", "program": "our DFT code", "known_error": "In our tests on 61 crystals, our DFT code and VASP agreed within 0.05 eV on a centre and 1 point on a share nine times in ten, but another choice of orbitals often changes a share by 10 to 60% of itself, and typically moves a centre by 0.1 eV, or by 0.3 for an early metal's d and 0.7 for a metal's p."}, "notes": ["Our DFT code projects the states on free atoms' orbitals, made orthogonal by Löwdin's method, and our own script averages over energy, so counts and shares are approximate.", "A shell's centre is the mean energy of the middle 80% of its filled states, over all its element's atoms, and its marks are the means around their 10% and 90% points. Its count includes its share of the bonds, so a formally empty shell has one too.", "In our tests against measurement (in arXiv:1505.05245 and arXiv:2007.11150), r²SCAN put the d states of Zn and Cd 1.6 to 3.2 eV too high.", "Energies are from the Fermi level, and states are counted down to −12 eV, or −17 for La 5d and Zn 3d. A shell may have gaps between its marks, so its centre is a mean and needn't be a level. Weight in a distant band can pull a mark far out, and the centre too.", "Densities of states are of both spins, and are converged to about 5%, except beside narrow peaks and in dips. Those at the Fermi level are averaged over about 0.1 eV, so beside a steep edge they take in its tail.", "The d shell of La is wide enough to take in part of the neighbours' states, so its weight in the filled states and at the Fermi level can be too high.", "The f shell of La is empty in the free atom, so its count is mixed in from other states, and its weight in the filled states and at the Fermi level depends much on the projection.", "These states are calculated without spin–orbit coupling, which would split Pt 5d."], "caution": "Some of these results are doubtful; see the notes after them.", "structure": {"cell": {"a": 4.335, "b": 16.518, "c": 9.036}, "sites": [["La", "4a", 0, 0, 0], ["La", "4c", 0, 0.1925, 0.25], ["Pt", "4c", 0, 0.5548, 0.25], ["Zn", "4c", 0, 0.399, 0.25], ["Zn", "8f", 0, 0.1871, 0.612], ["Zn", "8f", 0, 0.346, 0.5153]], "relaxed_in": "r²SCAN", "starting_structure": "a calculated one from the Alexandria database"}, "values": {"filled_shells": {"La 5d": {"electrons_per_atom": 2.7, "centre_eV": -2.26, "lower_mark_eV": -5.8, "upper_mark_eV": -0.3}, "La 4f": {"electrons_per_atom": 0.2, "centre_eV": -1.64, "lower_mark_eV": -4.6, "upper_mark_eV": -0.2}, "Pt 5d": {"electrons_per_atom": 9.1, "centre_eV": -3.16, "lower_mark_eV": -4.0, "upper_mark_eV": -2.3}, "Zn 3d": {"electrons_per_atom": 10.0, "centre_eV": -7.36, "lower_mark_eV": -7.9, "upper_mark_eV": -6.9}}, "states_at_the_fermi_level_per_eV_per_atom": 0.55, "mean_states_per_eV_per_atom_in_ranges_from_the_fermi_level": {"−1.5 to 0 eV": 0.5, "−0.3 to 0 eV": 0.6, "0 to 0.3 eV": 0.48, "0 to 1.5 eV": 0.51}, "shares_at_the_fermi_level_percent": {"La 5d": 45, "La 4f": 5, "Pt 5d": 3, "Zn 3d": 1, "the rest": 46}, "states_at_the_fermi_level_per_eV_per_atom_of_its_element": {"La 5d": 0.99, "La 4f": 0.12, "Pt 5d": 0.14, "Zn 3d": 0.008}}, "ground_state": {"method": "r²SCAN", "program": "our DFT code", "energy_above_hull_meV_per_atom": 31, "magnetic_order": "none"}, "notes_on_the_results": {"notes": ["Within 1.5 eV of the Fermi level the density of states, per eV and atom and averaged over about 0.1 eV, is highest (0.66) at −0.60 eV. Within 1.5 eV of the Fermi level it is lowest (0.32) at the lower end of that range.", "The rest of the states lies in shells that aren't named, such as most elements' outer s, or in no orbital, as between the atoms. At the Fermi level it is so large that the named shells are a poor description. Most metals' empty p shells aren't projected on, so their neighbours' counts and shares take in part of that weight."]}, "run_times": {"this_property": ["Our DFT code, r²SCAN single point with density of states (16 atoms, 324 k-points, 2,048-point k-mesh for the density of states): 1.8 min on 16 vCPUs (AMD EPYC)."]}}